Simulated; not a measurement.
{"material": "amorphous As₁₈P₉Se₅₂Te₂₁", "nominal_atomic_percent": {"As": 18.0, "P": 9.0, "Se": 52.0, "Te": 21.0}, "how_its_cells_were_made": "A learned potential (a NEP) cooled 6 melts of about 100 atoms (starting temperature 1200 K) at 0.7 K/ps, under 0.3 GPa, and another, PET-MAD, annealed them. VASP, in r²SCAN+rVV10 without spin, then relaxed each glass's atoms and volume at 0 K. The melts were cooled under a load, which was chosen to bring six trial glasses near their measured densities. So fast a quench leaves more disorder than a real glass has, and the composition may really crystallise or unmix.", "cell": "Number 6 of 6. One cell's values scatter about the glass's.", "atoms_in_the_cell": {"As": 19, "P": 9, "Se": 54, "Te": 22}, "structure": {"method": "A learned potential's quench, last relaxed in r²SCAN+rVV10 by our DFT code.", "cubic_cell_side_angstrom": 14.789, "positions_angstrom": {"As": [[7.43, 13.03, 12.61], [10.32, 9.93, 5.08], [9.6, 6.91, 11.57], [9.44, 3.19, 3.62], [7.14, 12.69, 5.0], [1.72, 11.27, 1.89], [5.1, 12.66, 2.25], [1.92, 3.16, 8.91], [1.93, 9.05, 14.24], [10.26, 6.62, 4.73], [4.47, 8.54, 6.97], [0.4, 13.69, 8.62], [0.79, 12.22, 13.08], [9.95, 0.57, 9.98], [8.57, 3.04, 7.47], [3.76, 0.21, 8.5], [12.01, 2.75, 8.3], [10.04, 13.35, 14.62], [12.26, 0.53, 3.33]], "P": [[14.24, 4.59, 6.82], [2.2, 7.85, 1.5], [6.76, 7.01, 9.18], [13.23, 14.67, 11.62], [3.15, 11.7, 8.46], [5.08, 12.91, 6.11], [2.35, 2.33, 3.71], [12.17, 11.77, 2.45], [0.21, 0.57, 12.84]], "Se": [[11.26, 5.39, 13.83], [10.72, 14.15, 4.83], [10.53, 4.42, 7.26], [13.77, 4.25, 9.04], [13.67, 1.51, 5.0], [8.5, 4.8, 11.04], [14.3, 0.83, 9.79], [7.68, 2.77, 5.23], [3.1, 6.6, 6.57], [3.36, 10.89, 0.16], [8.74, 1.41, 2.15], [3.18, 11.25, 10.71], [9.63, 0.85, 7.59], [10.12, 12.67, 3.13], [14.04, 2.52, 13.37], [6.03, 14.45, 3.43], [0.22, 13.92, 14.63], [4.91, 8.26, 9.36], [3.47, 7.92, 12.85], [11.51, 6.35, 10.18], [2.29, 9.26, 3.25], [5.4, 11.63, 8.01], [12.91, 9.9, 3.16], [6.3, 5.61, 10.91], [2.42, 9.72, 7.54], [13.15, 13.75, 7.34], [5.46, 0.27, 6.83], [8.26, 5.08, 2.6], [1.59, 3.81, 6.61], [2.87, 12.81, 3.25], [13.71, 12.44, 11.53], [9.82, 12.72, 12.3], [6.3, 10.94, 3.57], [0.52, 6.54, 1.42], [11.12, 2.61, 10.55], [1.75, 0.25, 7.13], [4.26, 2.55, 8.8], [13.31, 11.72, 6.12], [7.07, 6.22, 7.21], [8.53, 8.26, 9.78], [2.87, 1.45, 1.67], [7.84, 1.36, 10.83], [3.23, 4.46, 3.38], [4.2, 14.12, 13.98], [14.3, 6.84, 7.08], [2.45, 5.2, 10.11], [11.6, 11.5, 0.28], [6.52, 10.83, 12.46], [12.37, 5.76, 3.81], [4.34, 7.09, 1.61], [13.67, 13.33, 3.02], [11.7, 0.25, 14.68], [9.26, 8.47, 3.47], [11.14, 8.09, 6.4]], "Te": [[9.83, 2.14, 14.76], [11.38, 10.4, 9.62], [9.72, 11.93, 8.16], [3.04, 3.48, 11.94], [10.86, 7.36, 0.5], [14.74, 3.13, 3.33], [4.05, 5.69, 14.25], [8.04, 7.78, 14.71], [6.71, 13.95, 10.25], [1.31, 4.1, 13.96], [7.25, 10.39, 0.09], [13.23, 6.57, 12.06], [14.38, 7.14, 4.52], [14.59, 8.94, 10.97], [12.64, 9.0, 13.21], [4.82, 5.08, 5.37], [4.95, 3.04, 1.15], [2.58, 13.64, 11.65], [5.86, 1.18, 14.02], [7.7, 4.42, 0.22], [13.77, 10.18, 8.12], [8.12, 10.26, 6.57]]}}, "density": {"method": "The volume that VASP's r²SCAN+rVV10 gave after the learned potential's quench.", "known_error": "It was about 4% under the measured density in 32 chalcogenide glasses and films.", "g_per_cm3": 4.5}, "thermal_conductivity": {"method": "Calculated by the harmonic theory of Allen and Feldman, in r²SCAN+rVV10 without spin, by our plane-wave PAW DFT code. That relaxed the cell's atoms again at its volume, to 0.003 eV/Å, and found its force constants by perturbation theory, at 300 eV and Γ. They were interpolated to 4×4×4 wavevectors. The long-ranged forces of the Born charges are left out in this cell, where the filled and empty levels at that k-point, which may be a defect's, lie within 0.5 eV, and the levels there are smeared by 0.05 eV. A mode's diffusivity sums its couplings to the others by the heat flux, and we gave that sum's delta function a Gaussian's standard deviation of 0.34 meV, which is four spacings of the lower half of the modes. The modes have Bose–Einstein statistics, and the structure is frozen at every temperature. Anharmonicity, the long free paths of sound waves, any electrons' heat and a film's interfaces are left out.", "known_error": "It usually reads low, and it failed its check on changes. For about 35 chalcogenide glasses and films at room temperature, it gave a median of about 0.75 of the measured value, and 0.6 to 1.15 for eight in ten. Most bulk selenides read about 0.7, as did Ge₂Sb₂Te₅, the best-measured film, while one laboratory's films and two Te-rich glasses mostly read high. It followed the changes among bulk Ge–Ga–Se glasses, but among like tellurides it did worse than assuming none. Other temperatures are unchecked, and many such glasses soften or crystallise below 600 K.", "at_300_k_w_per_m_k": 0.123, "along_x_y_and_z_at_300_k_w_per_m_k": [0.109, 0.133, 0.126], "by_temperature_w_per_m_k": {"100 K": 0.115, "150 K": 0.12, "200 K": 0.122, "250 K": 0.122, "300 K": 0.123, "400 K": 0.123, "500 K": 0.124, "600 K": 0.124}}, "run_times": ["r²SCAN+rVV10 relaxation, perturbation theory and Allen–Feldman sums in our DFT code (104 atoms): 3,263 s on 16 vCPUs (AMD EPYC)."]}